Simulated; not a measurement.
{"formula": "In2NpCl4F2", "space_group": "C2/m", "property": "band gap", "method": {"name": "HSE06, without phonons or spin–orbit coupling", "program": "dft", "known_error": "We have no test on such magnets, and in our tests on four magnetic dioxides of actinides HSE06 missed the measured gap by 0.3 eV on average."}, "notes": ["The least direct gap is taken within one spin.", "HSE06's band edges were sought on its k-mesh, at points where the ground state's bands lie at or near their edges, and where its own levels pointed to a narrower gap. So a place that symmetry doesn't fix is usually taken from those bands, and is only rough.", "Spin–orbit coupling, which is left out, splits a partly filled f shell, and may change this gap markedly.", "Coordinates of k are in the reciprocal axes of the conventional cell.", "The remaining notes are on the crystal's structure and ground state.", "A partly filled 5f shell has several states in r²SCAN, and a calculation can end in one that is up to 0.1 eV per atom above the lowest, with another gap and another ranking of the magnetic orders.", "The ground state's moments on neptunium are the spins alone, without the orbital moments that spin–orbit coupling brings. The real moments on neptunium, and their order, may be quite different, or they may vanish.", "r²SCAN puts the filled 5f levels of neptunium too high and the empty ones too low, so the real gap may be much wider than r²SCAN's, as it was by 1.5 to 2 eV in our tests of three dioxides.", "r²SCAN+rVV10 can choose the wrong magnetic order, or give one to a crystal that really has none."], "caution": "The crystal's structure or ground state is in some doubt; see the notes after the results.", "values": {"band_gap_eV": 2.6, "gap_type": "between opposite spins", "valence_top_at": "near k = (1.03, 0, −0.32)", "conduction_bottom_at": "zone-boundary point k = (0.5, 0.5, −0.5)", "least_direct_gap_eV": 2.69, "least_direct_gap_at": "near k = (1.03, 0, −0.32)", "band_gap_with_spin_orbit_eV": null}, "structure": {"cell": {"a": 11.181, "b": 7.422, "c": 5.526, "beta": 99.5}, "sites": [["In", "4i", 0.3187, 0, 0.6584], ["Np", "2a", 0, 0, 0], ["Cl", "8j", 0.1122, 0.2506, 0.7841], ["F", "4i", 0.1467, 0, 0.2954]], "relaxed_in": "r²SCAN+rVV10", "starting_structure": "a calculated one from the Alexandria database"}, "ground_state": {"method": "r²SCAN+rVV10", "program": "dft", "energy_above_hull_meV_per_atom": 157, "band_gap_eV": 1.6, "band_gap_with_spin_orbit_eV": 1.53, "magnetic_order": "ferromagnetic", "kind_of_order_is_decided_in_this_method": false}, "notes_on_the_results": {"notes": ["The valence top is in the minority spin, and the conduction bottom in the other.", "HSE06 with spin–orbit coupling isn't set up here for magnets. The change that the coupling makes in r²SCAN+rVV10 would leave a gap of 2.53 eV, but what it does to this partly filled shell there needn't hold in HSE06.", "The remaining notes are on the crystal's structure and ground state.", "The crystal's relaxation moved far from the starting structure.", "The magnetic order is undecided, since the lowest states are too close to rank with confidence.", "The gap depends on the order: in r²SCAN+rVV10 and on the same k-points, another state, with opposed spins and no net moment, has a gap that is 0.08 eV wider."]}, "run_times": {"this_property": ["HSE06 single point with band energies, 2 runs (9 atoms, 36 k-points, bands at 5 k-points, spin-polarised): 76 s to 2.8 min each on 16 vCPUs.", "PBEsol+U single point, 2 runs (9 atoms, 12 k-points, spin-polarised): 8 to 13 s each on 4 vCPUs (Intel Xeon).", "PBEsol+U search for the lowest filling of the orbitals (9 atoms, 12 k-points, spin-polarised, light settings): 64 s on 4 vCPUs (Intel Xeon).", "Together these used 71 vCPU-minutes."]}}